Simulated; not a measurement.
{"formula": "CaHfS3", "space_group": "Pnma", "property": "point defect", "of": {"defect": "F on S's site", "site": ["S", "4c", 0.4672, 0.25, 0.622]}, "method": {"name": "r²SCAN supercell at one k-point, searched from several starting structures in PBEsol, corrected for its size, and set against HSE06's band edges", "program": "VASP 6.6.1, with our DFT code for the band edges and the permittivity, and pydefect 0.10.1 for the correction", "known_error": "Twenty donors' levels were 0.15 eV from measured ones on average, but the seven deeper than 0.1 eV were 0.4 off and the worst 1.4; formation energies were 0.5 eV off for Schottky and Frenkel pairs, nearly all in halides, and a like calculation of neutral oxygen vacancies was 0.8 eV off."}, "notes": ["Charges from +1 to −1 were calculated, in a supercell of 60 atoms whose images lie 9.6 Å apart. There, at one mean-value k-point, away from Γ, VASP relaxed eleven defect structures with PBEsol, and then, with r²SCAN, the best at each charge that the defect held. A relaxation stops, often at its first step in the second functional, once it is predicted to gain under 4 meV more in the first or 8 meV in the second, and that gain is counted. One that runs out of steps may have up to 50 meV left. The size correction (after Kumagai and Oba) uses a static permittivity of 32 to 34 by axis. Of two sites it is on the one that is lowest at a charge of +1, by 0.02 eV in PBEsol. Its other charges were started only there, and on another site its levels may differ.", "Only the nearest neighbours are listed, so longer bonds may be left out.", "The remaining notes are on the crystal's structure and ground state.", "The gap in r²SCAN is typically 20 to 30% too narrow, by our tests."], "caution": "Some of these results are doubtful; see the notes after them.", "structure": {"cell": {"a": 6.999, "b": 9.562, "c": 6.533}, "sites": [["Ca", "4c", 0.0908, 0.25, 0.4681], ["Hf", "4a", 0, 0, 0], ["S", "4c", 0.4672, 0.25, 0.622], ["S", "8d", 0.1911, 0.5616, 0.6841]], "relaxed_in": "r²SCAN", "starting_structure": "a calculated one from the Materials Project"}, "values": {"host_band_gap_eV": 2.34, "stable_charges": [1, 0], "transition_levels": [{"charges": "+1/0", "above_valence_band_eV": 2.33, "below_conduction_band_eV": 0.01, "kind": "shallow donor"}], "formation_energy_with_fermi_level_at_valence_band_top_eV": {"+1": -0.96, "0": 1.37}, "formation_energy_with_fermi_level_in_mid_gap_eV": 0.21, "growth_for_these_energies": {"favours_the_defect": "most", "chemical_potentials_from_elements_at_0_K_eV": {"F": -4.82, "S": -1.85}, "in_equilibrium_with": ["the phases into which the crystal would decompose, in its place", "solid HfS₂ from the Materials Project", "solid Ca₆HfS₈ (structure by analogy)", "solid CaF₂ from the Materials Project", "solid CaHf₄S₈ (structure by analogy)"]}}, "ground_state": {"method": "r²SCAN", "program": "our DFT code", "energy_above_hull_meV_per_atom": 30, "magnetic_order": "none"}, "notes_on_the_results": {"notes": ["Aligned by the mean electrostatic potential, HSE06's valence-band top lies 0.33 eV below r²SCAN's, and its conduction-band bottom 0.17 eV above r²SCAN's, whose gap is 1.84 eV with the supercell's settings. These values leave out spin–orbit coupling, which narrows the ground state's gap by 0.06 eV. Unless it is said below, a deep level stays put while those edges move, so its depth changes by that edge's shift.", "The level (+1/0) is shallow: no deeper state of its electron was found by a search that began in PBEsol, and a hydrogen-like model with a calculated band mass of 0.49 free-electron masses binds it by under 0.01 eV.", "At a charge of +1, it has 1 Hf at 2.08 Å and 1 Ca at 2.44 Å, where S had 2 Hf at 2.53 Å and 2 Ca at 2.82 Å (of which 1 Ca is now 3.23 Å away and 1 Hf is now 3.13 Å away), and lies 0.5 Å off the site.", "These energies put the crystal 30 meV per atom above its competing phases of other formulas, which is within the functional's error, so it is taken as level with them, which narrows the chemical potentials' range or fixes them.", "At a charge of −1 the extra electrons spread widely from each of the search's usual starting structures that settled in PBEsol, whose conduction band lies too low. So four distorted starting structures were relaxed again at a k-point where that band lies 0.23 eV higher. None gave a settled structure with those electrons localised in the gap. A DX centre isn't ruled out.", "F₂ is taken as no richer than at 1000 K and 1 bar, and all else is at 0 K. With the Fermi level less than 0.96 eV above the valence-band top its energy is below zero, so it would form until it had pushed the Fermi level back."]}, "run_times": {"this_property": ["Our DFT code, r²SCAN single point (20 atoms, 24 k-points): 15 s on 4 vCPUs (AMD EPYC).", "Our DFT code, HSE06 single point with band energies (20 atoms, 24 k-points, bands at 4 k-points): 3.3 min on 16 vCPUs (AMD EPYC).", "Our DFT code, r²SCAN single point with band energies (20 atoms, 54 k-points, bands at 4 k-points): 21 s on 4 vCPUs (AMD EPYC).", "Our DFT code, r²SCAN DFPT Γ-point phonons, permittivity and Born charges with their ground state (20 atoms, 36 k-points, further k-points of its own for the field's response): 2.5 min on 16 vCPUs (AMD EPYC).", "pydefect, finite-size charge corrections, 10 runs: 2 to 3 s each on 4 vCPUs (AMD EPYC), summing to 25 s.", "Its runs, timed or not, include those on the perfect crystal, and any on an element, but not those behind its hull of competing phases."]}}